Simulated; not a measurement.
{"formula": "Ti2GeO6", "space_group": "Ibam", "property": "Seebeck coefficient against doping and temperature", "of": {"carriers": "electrons"}, "method": {"name": "Boltzmann equation at a constant relaxation time, on HSE06's bands with spin–orbit coupling, as our own script fitted them to its levels and r²SCAN's", "program": "The DFT code and BoltzTraP2 26.3.1", "known_error": "In our only tests with gaps over 1 eV in r²SCAN, on three oxides and TiCoSb, whose gaps reach 2.2 eV, it fell short of all 14 measured coefficients, typically by a third."}, "notes": ["BoltzTraP2 interpolated the bands from 115 k-points that symmetry leaves distinct, and misses further points near the edges by about 2 meV.", "Each mass is that of one parabolic band with as many electrons and the same conductivity or Seebeck coefficient.", "The values without an axis are for grains of all orientations side by side.", "While one sign of carrier conducts, the coefficient depends on how the relaxation time changes with energy, and not on its length. The second set of values has scattering in proportion to the density of states, which in doped crystals missed measurements by more, nearly always falling short, and sometimes had the wrong sign.", "Doping only moves the Fermi level in the static crystal's bands, which is crude at 10²¹ per cm³. Phonon drag and polarons are left out, and whether the crystal can be so doped or so heated isn't calculated.", "The remaining notes are on the crystal's structure and ground state.", "In a wide-gap oxide of Ti, V, Nb, Ta, Mo or W, the gap in r²SCAN is typically 0 to 15% below the measured edge of absorption, by our tests."], "caution": "Some of these results are doubtful; see the notes after them.", "values": {"net_doping_per_cm3": [1e+18, 1e+19, 1e+20, 1e+21], "seebeck_coefficient_microvolt_per_K": {"300 K": [-615, -418, -229, -105], "600 K": [-746, -548, -353, -181], "900 K": [-809, -611, -414, -225]}, "seebeck_coefficient_with_scattering_by_density_of_states_microvolt_per_K": {"300 K": [-543, -346, -157, 0], "600 K": [-646, -448, -253, -81], "900 K": [-716, -518, -321, -138]}, "seebeck_coefficient_by_axis_microvolt_per_K": {"a": {"300 K": [-629, -432, -244, -119], "600 K": [-762, -564, -369, -193], "900 K": [-820, -622, -424, -233]}, "b": {"300 K": [-583, -385, -190, -30], "600 K": [-676, -478, -282, -106], "900 K": [-742, -544, -347, -162]}, "c": {"300 K": [-609, -412, -225, -108], "600 K": [-742, -544, -350, -178], "900 K": [-804, -606, -409, -220]}}, "conductivity_over_relaxation_time_1e18_per_ohm_m_s": {"300 K": [0.013, 0.13, 1.3, 9.0], "600 K": [0.0089, 0.089, 0.87, 7.4], "900 K": [0.0068, 0.068, 0.67, 6.1]}, "conductivity_over_relaxation_time_by_axis_1e18_per_ohm_m_s": {"a": {"300 K": [0.024, 0.24, 2.4, 19], "600 K": [0.019, 0.19, 1.8, 17], "900 K": [0.015, 0.15, 1.5, 14]}, "b": {"300 K": [0.0096, 0.096, 0.89, 3.7], "600 K": [0.0043, 0.043, 0.4, 2.5], "900 K": [0.0024, 0.023, 0.23, 1.7]}, "c": {"300 K": [0.0056, 0.056, 0.54, 3.8], "600 K": [0.0038, 0.038, 0.37, 3.1], "900 K": [0.0028, 0.028, 0.28, 2.5]}}, "fermi_level_above_the_conduction_band_bottom_eV": {"300 K": [-0.12, -0.06, 0.01, 0.11], "600 K": [-0.31, -0.19, -0.07, 0.07], "900 K": [-0.54, -0.36, -0.18, 0.01]}, "conductivity_mass_in_electron_masses": {"300 K": [2.2, 2.2, 2.2, 3.1], "600 K": [3.2, 3.2, 3.2, 3.8], "900 K": [4.2, 4.2, 4.2, 4.6]}, "seebeck_mass_in_electron_masses": {"300 K": [2.6, 2.6, 2.6, 3.8], "600 K": [3.5, 3.5, 3.6, 4.1], "900 K": [3.8, 3.8, 3.9, 4.0]}, "highest_power_factor_over_relaxation_time_1e10_W_per_m_K2_s": {"300 K": 10, "600 K": 24, "900 K": 31}, "doping_at_that_power_factor_per_cm3": {"300 K": 1e+21, "600 K": 1e+21, "900 K": 1e+21}, "seebeck_coefficient_at_that_power_factor_microvolt_per_K": {"300 K": -105, "600 K": -181, "900 K": -225}, "gap_of_these_bands_eV": 5.67}, "structure": {"cell": {"a": 5.346, "b": 11.778, "c": 9.852}, "sites": [["Ti", "8j", 0.2305, 0.335, 0], ["Ge", "4a", 0, 0, 0.25], ["O", "8j", 0.0996, 0.7023, 0], ["O", "16k", 0.1903, 0.0852, 0.3502]], "relaxed_in": "r²SCAN", "starting_structure": "a calculated one from the Alexandria database"}, "ground_state": {"method": "r²SCAN", "program": "dft", "energy_above_hull_meV_per_atom": 119, "magnetic_order": "none"}, "notes_on_the_results": {"notes": ["The bands are r²SCAN's, corrected by a fit to HSE06's own levels at 36 k-points. Near the edges the fit misses a point that is left out of it by about 4 meV, on average.", "The bands have a gap of 5.67 eV, against a gap of 4.43 eV in r²SCAN with spin–orbit coupling.", "Within 0.3 eV of their bottom, the conduction bands have minima at the zone-boundary point k = (0, 1, 0) (one valley) and at a point near k = (0, 0.54, 0) (2 valleys, 0.12 eV higher). Here k is in the reciprocal axes of the conventional cell. Valleys with a barrier of under 15 meV between them count as one.", "The highest power factor is sought among the dopings of 10¹⁷ to 10²¹ per cm³ that give the coefficient the carriers' own sign, and leave the Fermi level within 0.5 eV of the gap. At 300, 600 and 900 K it is still rising at one of those limits.", "The remaining notes are on the crystal's structure and ground state.", "The crystal's relaxation began in space group C2/c with 18 atoms in the primitive cell, and ended within 0.03 Å of the higher symmetry of space group Ibam."]}, "run_times": {"this_property": ["r²SCAN+SOC single point with band energies, 5 runs (18 atoms, 36 k-points): from 13 s (bands at 6 k-points) to 35 s (bands at 50 k-points) on 16 vCPUs (AMD EPYC), summing to 2.2 min.", "Gaussian-process model of a hybrid's correction to the bands, 3 runs: 2 s each on 4 vCPUs (AMD EPYC), summing to 6 s.", "HSE06+SOC single point with band energies, 2 runs (18 atoms, 12 k-points, light settings): 2.3 min (bands at 12 k-points) and 2.6 min (bands at 18 k-points) on 16 vCPUs (AMD EPYC).", "BoltzTraP2, band interpolation and Boltzmann transport (18 atoms, 22 bands, 115 irreducible k-points): 5 s on 4 vCPUs (AMD EPYC).", "BoltzTraP2, band interpolation and search for valleys (18 atoms, 22 bands, 115 irreducible k-points): 3 s on 4 vCPUs (AMD EPYC).", "Together these used 1.9 vCPU-hours."]}}